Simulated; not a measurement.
{"formula": "LaScMgIn", "space_group": "F-43m", "property": "plasma frequency and Fermi velocity", "method": {"name": "r²SCAN", "program": "The DFT code and BoltzTraP2 26.3.1", "known_error": "In our tests on 28 metals, its plasma frequencies missed the measured ones by 13% in the median and were mostly too high, most of all in the magnets Fe and FeSn, at 1.7 and 2.6 times the measured."}, "notes": ["BoltzTraP2 interpolated the bands from 165 irreducible k-points. The sums over the Fermi surface are at 300 K, without spin–orbit coupling. The plasma frequency is Drude's, unscreened. All electrons are taken to have one mean free path λ, which isn't calculated. Correlations that make electrons heavier are left out."], "structure": {"cell": {"a": 7.526}, "sites": [["La", "4a", 0, 0, 0], ["Sc", "4b", 0.5, 0.5, 0.5], ["Mg", "4c", 0.25, 0.25, 0.25], ["In", "4d", 0.75, 0.75, 0.75]], "relaxed_in": "r²SCAN", "starting_structure": "a calculated one from the Alexandria database"}, "values": {"plasma_frequency_eV": 2.5, "rms_fermi_velocity_1e5_m_per_s": 2.86, "resistivity_times_mean_free_path_1e-16_ohm_m2": 23.6}, "ground_state": {"method": "r²SCAN", "program": "dft", "energy_above_hull_meV_per_atom": 69, "magnetic_order": "none"}, "notes_on_the_results": {"notes": ["On their own k-mesh, these sums have 0.78 states per eV and atom at the Fermi level."]}, "run_times": {"this_property": ["r²SCAN single point with band energies, 5 runs (4 atoms, 432 k-points): from 7 s (bands at 35 k-points) to 23 s (bands at 320 k-points) on 4 vCPUs (AMD EPYC), summing to 74 s.", "BoltzTraP2, band interpolation and Boltzmann transport, 3 runs (4 atoms, 3 bands): from 4 s (35 irreducible k-points) to 4 s (165 irreducible k-points) on 4 vCPUs (AMD EPYC), summing to 12 s.", "Together these used 5.7 vCPU-minutes."]}}